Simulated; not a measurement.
{"formula": "SrAgAlF6", "space_group": "P-31c", "property": "Seebeck coefficient against doping and temperature", "of": {"carriers": "holes"}, "method": {"name": "Boltzmann equation at a constant relaxation time, on HSE06's bands with spin–orbit coupling, as our own script fitted them to its levels and r²SCAN's", "program": "The DFT code and BoltzTraP2 26.3.1", "known_error": "In our only tests with gaps over 1 eV in r²SCAN, on three oxides and TiCoSb, whose gaps reach 2.2 eV, it fell short of all 14 measured coefficients, typically by a third. Our checks add no k-points between the lines that a note describes, so a value can occasionally be off by several times what they show, above all where many bands cross near an edge, as in a supercell."}, "notes": ["Each mass is that of one parabolic band with as many holes and the same conductivity or Seebeck coefficient.", "While one sign of carrier conducts, the coefficient depends on how the relaxation time changes with energy, and not on its length. The second set of values has scattering in proportion to the density of states, which in doped crystals missed measurements by more, nearly always falling short, and sometimes had the wrong sign.", "Doping only moves the Fermi level in the static crystal's bands, which is crude at 10²¹ per cm³. Phonon drag and polarons are left out, and whether the crystal can be so doped or so heated isn't calculated.", "The remaining notes are on the crystal's structure and ground state.", "r²SCAN puts Cu's and Ag's filled d levels too high, so such a compound's gap is typically 1 to 2 eV too narrow, and can close."], "caution": "Some of these results are doubtful; see the notes after them.", "structure": {"cell": {"a": 5.661, "c": 9.487}, "sites": [["Ag", "2c", "1/3", "2/3", 0.25], ["Sr", "2b", 0, 0, 0], ["Al", "2d", "2/3", "1/3", 0.25], ["F", "12i", 0.0791, 0.3972, 0.6395]], "relaxed_in": "r²SCAN", "starting_structure": "a calculated one from the Open Quantum Materials Database"}, "values": {"net_doping_per_cm3": [1e+18, 1e+19, 1e+20, 1e+21], "seebeck_coefficient_microvolt_per_K": {"300 K": [834, 636, 437, 238], "600 K": [877, 678, 480, 280], "900 K": [888, 689, 491, 291]}, "seebeck_coefficient_with_scattering_by_density_of_states_microvolt_per_K": {"300 K": [830, 632, 433, 237], "600 K": [884, 685, 487, 288], "900 K": [893, 694, 496, 296]}, "seebeck_coefficient_by_axis_microvolt_per_K": {"a": {"300 K": [834, 635, 437, 238], "600 K": [877, 678, 480, 280], "900 K": [888, 689, 491, 290]}, "c": {"300 K": [null, null, null, null], "600 K": [null, null, null, null], "900 K": [null, null, null, null]}}, "conductivity_over_relaxation_time_1e18_per_ohm_m_s": {"300 K": [0.00033, 0.0033, 0.033, 0.3], "600 K": [0.00018, 0.0018, 0.018, 0.17], "900 K": [0.00013, 0.0013, 0.013, 0.13]}, "conductivity_over_relaxation_time_by_axis_1e18_per_ohm_m_s": {"a": {"300 K": [0.00049, 0.0049, 0.048, 0.45], "600 K": [0.00027, 0.0027, 0.027, 0.26], "900 K": [0.00019, 0.0019, 0.019, 0.19]}, "c": {"300 K": [null, null, null, null], "600 K": [null, null, null, null], "900 K": [null, null, null, null]}}, "fermi_level_below_the_valence_band_top_eV": {"300 K": [-0.22, -0.16, -0.1, -0.04], "600 K": [-0.47, -0.35, -0.23, -0.11], "900 K": [-0.73, -0.55, -0.37, -0.19]}, "conductivity_mass_in_electron_masses": {"300 K": [86, 86, 86, 93], "600 K": [160, 160, 160, 160], "900 K": [220, 220, 220, 220]}, "seebeck_mass_in_electron_masses": {"300 K": [14, 14, 14, 13], "600 K": [9.7, 9.7, 9.7, 9.4], "900 K": [7.1, 7.1, 7.0, 6.8]}, "highest_power_factor_over_relaxation_time_1e10_W_per_m_K2_s": {"300 K": 1.7, "600 K": 1.4, "900 K": 1.1}, "doping_at_that_power_factor_per_cm3": {"300 K": 1e+21, "600 K": 1e+21, "900 K": 1e+21}, "seebeck_coefficient_at_that_power_factor_microvolt_per_K": {"300 K": 238, "600 K": 280, "900 K": 291}, "gap_of_these_bands_eV": 5.02}, "ground_state": {"method": "r²SCAN", "program": "dft", "energy_above_hull_meV_per_atom": 45, "magnetic_order": "none"}, "notes_on_the_results": {"notes": ["The holes are so heavy that they may hop rather than move in bands, which the calculation assumes.", "The bands are r²SCAN's, corrected by a fit to HSE06's own levels at 36 k-points. Near the edges the fit misses a point that is left out of it by about 1 meV, on average.", "The bands have a gap of 5.02 eV, against a gap of 3.47 eV in r²SCAN with spin–orbit coupling.", "Within 0.3 eV of their top, the valence bands have maxima at Γ (one valley), at A (one valley), at Γ (one valley, 0.07 eV lower) and at A (one valley, 0.08 eV lower). Valleys with a barrier of under 15 meV between them count as one. Where two bands cross, the interpolation can make the crossing look like a valley.", "The sums count the calculated bands' states within 1.2 eV of the band edges, with BoltzTraP2's limit on the Fermi function's argument (fd._FD_XMAX) set to 60. For the second set, our script finds the mean squared velocity at each energy in bins of 0.005 meV, on up to eight randomly shifted k-meshes.", "BoltzTraP2 interpolated the bands from 150 k-points that symmetry leaves distinct, and misses further points near the edges by about 1 meV. The crystal's lattice planes lie up to 9.5 Å apart, so each k-point near a band edge was put on a line of 16 across the zone, at right angles to those planes. As a check, the sums were repeated with lines of half as many, and with a Fourier series that is smoother from one line to the next, each time with other random shifts. That changes the given tables of Seebeck coefficients and conductivities by 1% or less, with a coefficient's size taken as at least 86 μV/K and at most 500. Any that it changes by over 5%, or doesn't give, is null, as is an axis's coefficient wherever its conductivity is. So is any mass or power factor that rests on one, or itself changes by over 10%, or whose best doping isn't settled.", "The values without an axis are for grains of all orientations side by side. It can conduct under 5% as well along c as it does at best, so the coefficient there is of little use.", "The highest power factor is sought among the dopings of 10¹⁷ to 10²¹ per cm³ that give the coefficient the carriers' own sign, and leave the Fermi level within 0.5 eV of the gap. At 300, 600 and 900 K it is still rising at one of those limits."]}, "run_times": {"this_property": ["r²SCAN+SOC single point with band energies, 3 runs (18 atoms, 48 k-points): from 9 s (bands at 6 k-points) to 20 s (bands at 36 k-points) on 16 vCPUs (AMD EPYC), summing to 46 s.", "Gaussian-process model of a hybrid's correction to the bands, 3 runs: 1 s each on 4 vCPUs, summing to 3 s.", "HSE06+SOC single point with band energies, 3 runs (18 atoms, 18 k-points, light settings): from 76 s to 1.9 min (both of those: bands at 9 k-points) on 16 vCPUs, summing to 4.8 min.", "r²SCAN+SOC single point with band energies, 2 runs (18 atoms, 48 k-points, bands at 56 k-points): 26 s each on 16 vCPUs (Intel Xeon).", "BoltzTraP2, band interpolation and Boltzmann transport, 3 runs (18 atoms, 12 bands): from 13 s to 17 s (both of those: 150 irreducible k-points) on 4 vCPUs (AMD EPYC), summing to 45 s.", "BoltzTraP2, band interpolation and search for valleys (18 atoms, 12 bands, 44 irreducible k-points): 3 s on 4 vCPUs (AMD EPYC).", "Together these used 1.8 vCPU-hours."]}}